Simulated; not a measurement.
{"formula": "SnNb4Se8", "space_group": "C2/m", "property": "plasma frequency and Fermi velocity", "method": {"name": "r²SCAN+rVV10", "program": "The DFT code and BoltzTraP2 26.3.1", "known_error": "In our tests on 28 metals, its plasma frequencies missed the measured ones by 13% in the median and were mostly too high, most of all in the magnets Fe and FeSn, at 1.7 and 2.6 times the measured."}, "notes": ["BoltzTraP2 interpolated the bands from 613 irreducible k-points. The sums over the Fermi surface are at 300 K, without spin–orbit coupling. The plasma frequency is Drude's, unscreened. All electrons are taken to have one mean free path λ, which isn't calculated. Correlations that make electrons heavier are left out."], "values": {"plasma_frequency_eV": 1.9, "rms_fermi_velocity_1e5_m_per_s": 2.6, "resistivity_times_mean_free_path_1e-16_ohm_m2": 37.1, "lowest_plasma_frequency_eV": 0.72, "highest_plasma_frequency_eV": 2.74, "resistivity_times_mean_free_path_along_best_axis_1e-16_ohm_m2": 18.3, "resistivity_times_mean_free_path_along_worst_axis_1e-16_ohm_m2": 208}, "structure": {"cell": {"a": 28.335, "b": 3.503, "c": 6.035, "beta": 102.27}, "sites": [["Sn", "2a", 0, 0, 0], ["Nb", "4i", 0.137, 0, 0.1265], ["Nb", "4i", 0.3631, 0, 0.3518], ["Se", "4i", 0.0752, 0, 0.7363], ["Se", "4i", 0.1969, 0, 0.8632], ["Se", "4i", 0.3053, 0, 0.6369], ["Se", "4i", 0.4221, 0, 0.7505]], "relaxed_in": "r²SCAN+rVV10", "starting_structure": "a calculated one, made by putting other elements into a structure from the Materials Project or the Crystallography Open Database and relaxing it with the learned potential PET-OMat"}, "ground_state": {"method": "r²SCAN+rVV10", "program": "dft", "energy_above_hull_meV_per_atom": 24, "magnetic_order": "none"}, "notes_on_the_results": {"notes": ["The plasma frequency is 2.74 eV along c, 1.68 along b and 0.72 normal to the bc plane, with a root mean square of 1.90. On their own k-mesh, these sums have 0.46 states per eV and atom at the Fermi level.", "The resistivity times λ is 18.3 × 10⁻¹⁶ Ω m² along c, 46.5 along b and 208 normal to the bc plane, with a harmonic mean of 37.1."]}, "run_times": {"this_property": ["r²SCAN+rVV10 single point with band energies, 5 runs (13 atoms, 192 k-points): from 21 s (bands at 95 k-points) to 62 s (bands at 613 k-points) on 16 vCPUs (AMD EPYC), summing to 2.9 min.", "BoltzTraP2, band interpolation and Boltzmann transport, 3 runs (13 atoms, 5 bands): from 3 s (95 irreducible k-points) to 3 s (613 irreducible k-points) on 4 vCPUs (AMD EPYC), summing to 9 s.", "Together these used 47 vCPU-minutes."]}}